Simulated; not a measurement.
{"formula": "Na2Ta4O11", "space_group": "R-3c", "property": "the band gap in LAK, TASK, mTASK or HLE17, semilocal stand-ins for a hybrid", "method": {"name": "a meta-GGA made for gaps, starting from the crystal as relaxed in r²SCAN", "program": "VASP 6.6.1", "settings": {"functional": "mTASK"}, "run_in": "mTASK", "in_general": "Each meta-GGA is self-consistent on the ground state's structure and magnetic order, without spin–orbit coupling. Against measured gaps, our mean signed errors for s–p semiconductors and for insulators over 4.5 eV were: TASK +0.1 and −0.5 eV, mTASK +0.4 and +0.5, LAK −0.2 and −2.4, HLE17 −0.3 and −1.7, and r²SCAN −0.6 and −2.5. All were low for oxides with empty d shells, and TASK averaged −0.7 in oxides and fluorides. VASP gives the levels, and our own scripts find the band edges. Any check in GPAW calls Libxc through a wrapper of our own for LAK and HLE17, and makes some of its PAW files afresh."}, "values": {"band_gap_in_mTASK_in_eV": 4.62, "excess_of_the_least_direct_gap_over_the_band_gap_in_mTASK_in_eV": 0.21}, "structure": {"cell": {"a": 6.212, "c": 36.685}, "sites": [["Na", "12c", 0, 0, 0.1655], ["Ta", "6b", 0, 0, 0], ["Ta", "18e", 0.3633, 0, 0.25], ["O", "12c", 0, 0, 0.0939], ["O", "18e", 0.752, 0, 0.25], ["O", "36f", 0.0319, 0.2775, 0.5307]], "relaxed_in": "r²SCAN", "starting_structure": "a measured one from the Crystallography Open Database"}, "notes_on_the_results": {"notes": ["Band gap in mTASK, by VASP, on the structure that r²SCAN gave: 4.62 eV, indirect, from Γ to the zone-boundary point k = (0, 0.5, 1). The least direct gap is 4.83 eV, at the zone-boundary point k = (0, 0.5, 1). Here k is in the reciprocal axes of the conventional cell.", "Band gap in r²SCAN itself, by our DFT code in the ground state: 4.01 eV, indirect, from Γ to the zone-boundary point k = (0, 0.5, 1)."]}, "run_times": {"this_calculation": ["VASP, mTASK ground state and band-edge search (34 atoms, 32 k-points): 12 min on 16 vCPUs (Intel Xeon)."]}}